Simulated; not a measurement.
{"formula": "Sc2Au3In", "space_group": "P-3m1", "property": "Bader charges", "method": {"name": "r²SCAN, with Bader's analysis of the density", "program": "our DFT code", "known_error": "In our tests on over 100 crystals, our DFT code's and VASP's mean charges of an element differed by 0.01 e in the median, and by about 0.3 e at most, in perchlorates, where our DFT code's match a calculation with all the electrons."}, "notes": ["Sites are numbered by element in the order of the structure's list, and are given only where an element's atoms differ by 0.05 e or more.", "A Bader charge is not an oxidation state: in a salt it's usually smaller, and in an alloy it also counts how the atoms share the space.", "Our own script averages the atoms' charges, and gives any maximum of the density on a bond between two like atoms of a non-metal or metalloid to those atoms.", "Electrons between the atoms, as in an electride, count as an atom's unless the density has a maximum there.", "The values leave out spin–orbit coupling."], "values": {"mean_charges_e": {"Sc": 1.66, "Au": -1.25, "In": 0.43}, "charges_of_unlike_sites_e": {"Au1": -1.33, "Au2": -1.15, "Au3": -1.27}, "mean_basin_volumes_Å3": {"Sc": 10.8, "Au": 25.2, "In": 18.8}}, "structure": {"cell": {"a": 4.764, "c": 11.807}, "sites": [["Sc", "1a", 0, 0, 0], ["Sc", "1b", 0, 0, 0.5], ["Sc", "2d", "1/3", "2/3", 0.1781], ["Au", "2c", 0, 0, 0.2381], ["Au", "2d", "1/3", "2/3", 0.4223], ["Au", "2d", "1/3", "2/3", 0.9387], ["In", "2d", "1/3", "2/3", 0.6698]], "relaxed_in": "r²SCAN", "starting_structure": "a calculated one from the Alexandria database"}, "ground_state": {"method": "r²SCAN", "program": "our DFT code", "energy_above_hull_meV_per_atom": 53, "magnetic_order": "none"}, "run_times": {"this_property": ["Our DFT code, r²SCAN single point with Bader charges (12 atoms, 540 k-points): 11 s on 16 vCPUs (AMD EPYC)."]}}